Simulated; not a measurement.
{"formula": "Sr(SCN)2", "space_group": "C2/c", "property": "surface energy and band edges", "of": {"face": "(0 0 1)", "termination": "N, with C at 0.41 Å beneath it as cut"}, "method": {"name": "r²SCAN on a slab, with HSE06 for the band edges that are marked so", "program": "dft", "known_error": "In our tests on ten faces, ionisation energies were on average 0.4 eV off in HSE06 and 0.8 in r²SCAN, and up to 1.1 and 1.7 too low (MgO), and seven faces' affinities 0.3 and 0.4 eV off on average, and up to 0.9 and 1.2; the surface energy is untested."}, "notes": ["The band edges are the crystal's own, and leave out the face's states in the gap.", "The cut breaks 6.0 Sr–N (2.67 Å) bonds per nm², for the two new faces together.", "The slab is bare and stoichiometric. A learned potential (PET-OMat) chose its cut and starting positions, from which r²SCAN relaxed it, with its middle held. A reconstruction may have been missed.", "The remaining notes are on the crystal's structure and ground state.", "The gap in r²SCAN is typically 20 to 30% too narrow, by our tests."], "values": {"surface_energy_J_per_m2": 0.22, "ionisation_energy_eV": 7.1, "electron_affinity_eV": 2.86, "ionisation_energy_hse06_eV": 7.54, "electron_affinity_hse06_eV": 2.53, "gap_at_face_eV": 4.08, "filled_surface_states_above_valence_top_eV": 0.16, "tensile_surface_stress_averaged_over_directions_N_per_m": 0.4, "outer_atoms_move_out_from_slab_middle_A": {"N": -0.2}}, "structure": {"cell": {"a": 10.012, "b": 6.613, "c": 8.127, "beta": 90.42}, "sites": [["Sr", "4e", 0, 0.095, 0.25], ["C", "8f", 0.1182, 0.3594, 0.8957], ["N", "8f", 0.0592, 0.2187, 0.9467], ["S", "8f", 0.2012, 0.4502, 0.3228]], "relaxed_in": "r²SCAN", "starting_structure": "a measured one from the Crystallography Open Database", "slab": {"atoms": 42, "thickness_A": 24.4, "surface_cell": {"a": 6.0, "b": 6.0, "gamma": 66.9}}}, "ground_state": {"method": "r²SCAN", "program": "dft", "energy_above_hull_meV_per_atom": 144, "magnetic_order": "none"}, "run_times": {"this_property": ["The learned potential PET-OMat, first guess at the structure, which DFT may not use (14 atoms): 11 s on 4 vCPUs (AMD EPYC).", "The learned potential PET-OMat, screening and relaxations of candidate slabs, 3 runs (at most 128 atoms): from 48 s (1 face) to 8.5 min (15 faces) on 16 vCPUs (AMD EPYC), summing to 12 min.", "r²SCAN relaxation in a fixed cell, 6 runs (cell with vacuum): from 12 s (28 atoms, 9 k-points, 5 steps) to 38 s (70 atoms, 6 k-points, 7 steps) on 16 vCPUs (AMD EPYC), summing to 2.5 min.", "r²SCAN single point, 7 runs (cell with vacuum): from 9 s (28 atoms, 16 k-points) to 26 s (70 atoms, 8 k-points) on 16 vCPUs (AMD EPYC), summing to 2.1 min.", "r²SCAN single point, 5 runs: from 8 s (14 atoms, 48 k-points) to 24 s (42 atoms, 4 k-points, cell with vacuum) on 4 vCPUs (AMD EPYC), summing to 72 s.", "r²SCAN single point with band energies, 3 runs (cell with vacuum): from 37 s (56 atoms, 12 k-points, bands at 16 k-points) to 59 s (70 atoms, 8 k-points, bands at 22 k-points) on 16 vCPUs (AMD EPYC), summing to 2.4 min.", "r²SCAN single point with band energies, 2 runs (14 atoms, bands at 1 k-point): 7 s (24 k-points) and 8 s (36 k-points) on 4 vCPUs (AMD EPYC).", "HSE06 single point with band energies (14 atoms, 24 k-points, bands at 8 k-points): 13 s on 16 vCPUs (AMD EPYC).", "HSE06 single point, 3 runs (cell with vacuum): from 28 s (28 atoms, 9 k-points) to 64 s (42 atoms, 6 k-points) on 16 vCPUs (AMD EPYC), summing to 2.1 min.", "Together these used 5.7 vCPU-hours.", "These runs were for 3 cuts of its faces together."]}}